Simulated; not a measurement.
{"formula": "SrCoPH", "space_group": "P4/nmm", "property": "electric field gradients and quadrupole couplings", "method": {"name": "r²SCAN", "program": "dft", "known_error": "In our tests on 74 crystals, none a known magnet or with a U, 83 quadrupole couplings lay typically 10% from the measured ones, but small ones can be far off, and in four salts with nearly degenerate d orbitals Fe's Mössbauer splittings were mostly 1.6 to 3 times too large."}, "notes": ["The gradients are for atoms at rest. Vzz is the tensor's principal value of largest size. A coupling is the size of eQVzz/h, for the isotope's tabulated quadrupole moment Q (Stone, IAEA, INDC(NDS)-0833, 2021).", "The gradients are those of the magnetic state, whose order, uneven filling of the orbitals or slight distortion can give a site a gradient or an asymmetry that the structure's symmetry forbids. Where it makes a site's atoms differ, the largest is given. An NQR line leaves out the hyperfine field of that order, which would split it.", "Our tests had no ²H.", "The remaining notes are on the crystal's structure and ground state.", "r²SCAN can give a metal moments that are too large, or that the real one lacks, and can choose the wrong order."], "caution": "Some of these results are doubtful; see the notes after them.", "values": {"sites": {"Sr": {"Vzz_1e21_V_per_m2": -1.42, "asymmetry": 0.0, "isotope": "87Sr", "quadrupole_coupling_size_MHz": 10.5, "highest_NQR_line_MHz": 1.75}, "Co": {"Vzz_1e21_V_per_m2": -2.86, "asymmetry": 0.0, "Vzz_axis": "along c", "isotope": "59Co", "quadrupole_coupling_size_MHz": 29.1, "highest_NQR_line_MHz": 6.23}, "P": {"Vzz_1e21_V_per_m2": -0.11, "asymmetry": 0.0}, "H": {"Vzz_1e21_V_per_m2": 0.04, "asymmetry": 0.0, "isotope": "2H", "quadrupole_coupling_size_MHz": 0.0028, "highest_NQR_line_MHz": 0.0021}}}, "structure": {"origin_choice": 2, "cell": {"a": 3.861, "c": 8.519}, "sites": [["Sr", "2c", 0.25, 0.25, 0.3296], ["Co", "2a", 0.75, 0.25, 0], ["P", "2c", 0.25, 0.25, 0.8733], ["H", "2b", 0.75, 0.25, 0.5]], "relaxed_in": "r²SCAN", "starting_structure": "a calculated one, made by putting other elements into a structure from the Materials Project or the Crystallography Open Database and relaxing it with the learned potential PET-OMat"}, "ground_state": {"method": "r²SCAN", "program": "dft", "energy_above_hull_meV_per_atom": 0, "magnetic_order": "ferromagnetic", "kind_of_order_is_decided_in_this_method": false}, "notes_on_the_results": {"notes": ["By Löwdin's projections, Co's d orbitals hold 7.98 electrons, and dxy + dx²−y² − (dxz + dyz)/2 − dz² is −0.28, with z along the axis of Vzz. These counts move charge from anions to cations, so they compare only between sites with like neighbours, and to about 0.03 electron. A positive imbalance makes Vzz more positive, but uneven p orbitals, which aren't counted, often outweigh it.", "At Sr, P and H, a coarser mesh of k-points may change the gradient by up to a quarter, or by 0.04 × 10²¹ V/m² where it is small.", "The remaining notes are on the crystal's structure and ground state.", "The magnetic order is undecided, since the lowest states are too close to rank with confidence."]}, "run_times": {"this_property": ["r²SCAN single point with electric field gradients, 2 runs (8 atoms, spin-polarised): 24 s (1,440 k-points) and 53 s (3,072 k-points) on 16 vCPUs (Intel Xeon).", "r²SCAN single point (8 atoms, 648 k-points, spin-polarised): 45 s on 4 vCPUs (Intel Xeon).", "Together these used 24 vCPU-minutes."]}}